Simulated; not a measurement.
{"formula": "Zr2TiS4", "space_group": "C2/m", "property": "magnetic ground state among collinear orders", "method": {"name": "r²SCAN", "program": "dft", "known_error": "On metals with no moment on V to Ni or in an f shell in our tests, it told rightly whether a magnet has a net moment or is an antiferromagnet in 4 of 7, gave moments to 7 of 18 that have no magnetic order, and made weak magnets' moments several times too large. Its competing phases and elements may have used any of our builds. Put on one zero, their energies agreed within 0.13 meV per atom in nine of ten, but about one magnetic run in fifty ended in another state."}, "notes": ["The moments are spins alone, and a site's is that within a sphere whose radius is about 0.4 of its atom's shortest bond.", "Without a U, r²SCAN can turn an insulating sulfide or selenide with moments into a metal, as r²SCAN did GaV₄S₈ in our tests, though most such metals had no gap in HSE06 either.", "r²SCAN can give a metal moments that are too large, or that the real one lacks, and can choose the wrong order."], "caution": "Some of these results are doubtful; see the notes after them.", "structure": {"cell": {"a": 13.75, "b": 3.557, "c": 6.253, "beta": 117.35}, "sites": [["Zr", "4i", 0.2571, 0, 0.2446], ["Ti", "2a", 0, 0, 0], ["S", "4i", 0.1178, 0, 0.7939], ["S", "4i", 0.3767, 0, 0.7186]], "relaxed_in": "r²SCAN", "starting_structure": "a calculated one from the Alexandria database"}, "values": {"magnetic_order": "antiferromagnetic", "kind_of_order_is_decided_in_this_method": false, "net_moment_μB_per_formula_unit": 0.0, "site_moments_μB": {"Ti": [0.84, -0.84]}, "list_of_orders": [{"order": "the ground state's order (spins opposed in half of the Ti–Ti pairs at 3.52 Å, all at 6.25 Å and half at 7.11 Å)", "energy_meV_per_magnetic_atom": -12.5}, {"order": "spins opposed in half of the Ti–Ti pairs at 3.52 Å, half at 6.25 Å and 1/4 at 7.11 Å", "energy_meV_per_magnetic_atom": -9.4}, {"order": "spins opposed in half of the Ti–Ti pairs at 3.52 Å, half at 6.25 Å and half at 7.11 Å", "energy_meV_per_magnetic_atom": -9.1}, {"order": "spins opposed in none of the Ti–Ti pairs at 3.52 Å, all at 6.25 Å and half at 7.11 Å", "energy_meV_per_magnetic_atom": -6.7}, {"order": "spins opposed in all of the Ti–Ti pairs at 3.52 Å, none at 6.25 Å and half at 7.11 Å", "energy_meV_per_magnetic_atom": -6.5}, {"order": "parallel spins", "energy_meV_per_magnetic_atom": 0}]}, "ground_state": {"method": "r²SCAN", "program": "dft", "energy_above_hull_meV_per_atom": 54}, "notes_on_the_results": {"notes": ["By their coarse meshes of k-points, the list's energies can be several meV off.", "The magnetic order is undecided, since the lowest states are too close to rank with confidence. One of them has a net moment of 1.1 μB per formula unit, and the values are for another. Spins are opposed in half of the Ti–Ti pairs at 3.56 Å.", "This is the lowest state found from 12 collinear starts. The list's distances and energies, per Ti, are from rougher runs with fewer k-points, on the structure to which parallel spins first relaxed. With the two compared states relaxed and with the full k-points, this state lies 2.2 meV per Ti below parallel spins. The list leaves out further states, from −5.9 up.", "Parallel spins gain 16.6 meV per Ti by a distortion that changes the crystal's symmetry, to which an opposed order led, and the comparison allows for that."]}}